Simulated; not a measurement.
{"formula": "C8H7I2NS2", "space_group": "Pna2_1", "property": "Bader charges", "method": {"name": "r²SCAN+rVV10, with Bader's analysis of the density", "program": "our DFT code", "known_error": "In our tests on over 100 crystals, our DFT code's and VASP's mean charges of an element differed by 0.01 e in the median, and by about 0.3 e at most, in perchlorates, where our DFT code's match a calculation with all the electrons."}, "notes": ["Sites are numbered by element in the order of the structure's list, and are given only where an element's atoms differ by 0.05 e or more.", "A Bader charge is not an oxidation state: in a salt it's usually smaller, and in an alloy it also counts how the atoms share the space.", "Our own script averages the atoms' charges, and gives any maximum of the density on a bond between two like atoms of a non-metal or metalloid to those atoms.", "The values leave out spin–orbit coupling."], "caution": "The crystal's structure or ground state is in some doubt; see the notes after the results.", "structure": {"cell": {"a": 12.628, "b": 21.829, "c": 4.214}, "sites": [["C", "4a", 0.0204, 0.132, 0], ["C", "4a", 0.0268, 0.0777, 0.171], ["C", "4a", 0.0947, 0.6431, 0.3256], ["C", "4a", 0.1139, 0.1577, 0.8879], ["C", "4a", 0.1246, 0.0498, 0.2277], ["C", "4a", 0.2118, 0.1294, 0.9428], ["C", "4a", 0.218, 0.0751, 0.1148], ["C", "4a", 0.2335, 0.7146, 0.1639], ["H", "4a", 0.045, 0.9425, 0.7651], ["H", "4a", 0.0553, 0.8463, 0.4547], ["H", "4a", 0.0492, 0.6759, 0.4657], ["H", "4a", 0.0611, 0.6406, 0.0872], ["H", "4a", 0.0903, 0.5981, 0.4335], ["H", "4a", 0.1287, 0.0076, 0.3633], ["H", "4a", 0.2073, 0.5523, 0.6598], ["N", "4a", 0.2049, 0.6622, 0.3095], ["S", "4a", 0.1309, 0.2257, 0.6787], ["S", "4a", 0.1451, 0.7618, 0.9892], ["I", "4a", 0.1076, 0.4622, 0.1302], ["I", "4a", 0.2322, 0.3608, 0.3246]], "relaxed_in": "r²SCAN+rVV10", "starting_structure": "a measured one from the Crystallography Open Database"}, "values": {"mean_charges_e": {"C": 0.07, "H": 0.08, "N": -1.31, "S": 0.22, "I": -0.1}, "charges_of_unlike_sites_e": {"C1": 0.01, "C2": -0.02, "C3": 0.3, "C4": -0.2, "C5": -0.02, "C6": 0.39, "C7": 0.0, "C8": 0.08, "S1": 0.35, "S2": 0.1, "I1": -0.26, "I2": 0.05}, "mean_basin_volumes_Å3": {"C": 10.8, "H": 6.8, "N": 11.1, "S": 26.7, "I": 45.4}}, "ground_state": {"method": "r²SCAN+rVV10", "program": "our DFT code", "energy_above_hull_meV_per_atom": 183, "magnetic_order": "none"}, "notes_on_the_results": {"notes": ["The remaining notes are on the crystal's structure and ground state.", "In our tests on crystals of molecules, so narrow a gap in r²SCAN+rVV10 was typically 25 to 40% narrower than HSE06's, which may itself be too narrow."]}, "run_times": {"this_property": ["Our DFT code, r²SCAN+rVV10 single point with Bader charges (80 atoms, 42 k-points): 1.9 min on 16 vCPUs (Intel Xeon)."]}}